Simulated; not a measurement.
{"material": "amorphous SiO₂/largely crystalline HfO₂ with an oxide layer of 75% Ba and 25% Eu", "family": "dipole layers between amorphous silica and largely crystalline hafnia", "design": {"dopant": "Eu", "codopant": "Ba", "share": 75}, "added_cations_1e14_per_cm2": {"Ba": 5.44, "Eu": 1.81}, "method": "Learned potentials made this structure. NEP89 quenched the two films, and PET-MAD relaxed them, and then, with every mass set to 25 u, melted the middle of the stack at 5000 K, held it at 3200 K for 4.5 ps, cooled it to 1400 K in 9 ps and then to 100 K, and relaxed it. r²SCAN in VASP at 420 eV (PAW, Γ point, dipole correction) then relaxed it for up to 12 steps, towards 0.12 eV/Å. Atoms tagged 0 stayed where the potentials put them, and those tagged 2 moved as one body. A threshold shift is the vacuum step of a blank, which is the same stack with a layer of HfO₂, less this stack's. The learned potential is poor for open 4f shells, so it melted Y in place of Eu, and only the DFT relaxation tells the two apart. There Eu is trivalent, with its 4f electrons held in the core, so their levels are left out of the gap. Our DFT code has no PAW file of Eu, Gd or Yb with 4f in the core, so VASP calculated these cells. The undoped ones are our DFT code's.", "check_against_measurements": "This method missed its check: for six elements, differences between mean shifts were 0.32 V off, where 0.25 was allowed and predicting no change gives 0.44. That supports a large change's direction, and not its size. The other quantities are unchecked. No measured shift was compared for Ba. No measured shift was compared for Eu.", "limits": "There is no silicon channel, gate metal or fixed charge, and the layer was put at the interface by hand. The potentials have no explicit long-range electrostatics. PET-MAD's energies favour large dipoles more than r²SCAN's do, so it probably exaggerates differences between layers. The slab's free faces can set its gap. The melt's height is fixed by an assumed volume for each oxide, which the added thickness mostly repeats.", "note": "This is one small glass. Its step scatters from glass to glass by 0.6 to 1.2 V, depending on the layer, so only the mean of many is a prediction. A state's shares are of its weight inside VASP's PAW spheres, and another division would give other shares.", "zero_of_the_shifts": "The blank only adds HfO₂ to HfO₂, which should shift nothing, yet its vacuum step lies 0.26 ± 0.05 V from that of the stack with no layer, for an unknown cause. So the zero of these shifts is unsure by about that much, and those from the blank were mostly more negative than the measured ones.", "threshold_shift_of_all_cells_V": {"mean": -1.198, "standard_error": 0.086, "cells": 127, "mean_from_the_stack_with_no_layer": -0.934}, "r2SCAN": {"vacuum_step_hafnia_less_silica_eV": -1.549, "slab_gap_eV": 4.096, "highest_filled_state_shares": {"Si": 0.0, "O": 0.93, "Hf": 0.04, "Ba": 0.03, "Eu": 0.0}, "lowest_empty_state_shares": {"Si": 0.0, "O": 0.13, "Hf": 0.83, "Ba": 0.0, "Eu": 0.03}, "threshold_shift_V": -0.067, "largest_force_left_eV_per_angstrom": 0.323, "dopants": {"Ba": {"effective_coordination_number": 5.23, "oxygen_bond_angstrom": 2.688, "share_of_its_oxygens_on_Si": 0.5, "share_of_its_oxygens_on_Hf": 0.55}, "Eu": {"effective_coordination_number": 5.61, "oxygen_bond_angstrom": 2.302, "share_of_its_oxygens_on_Si": 0.36, "share_of_its_oxygens_on_Hf": 0.91}}, "Si_O_Si_bridges": 42, "oxygens_on_one_Si": 12, "O_O_bonds": 0}, "structure_from_the_learned_potentials": {"cell_angstrom": [10.5, 10.5, 30.0], "elements": "Si O Si O O O O O O Si O O O O Si Si O Si O Si O O O O Si O Si Si O O Si O O Si Si Si O O O Si O Si O O O Si Si Si Si O O O O O O O O O O O Si Si O O Si O O Si O O O O Hf O O O O O O O O O O O Hf Hf Hf O Hf O O O O O Hf Hf O O Hf O Hf O O O Hf O O O O Hf Hf O O Hf O O O O Hf Hf O O Hf Hf O O Hf O O Hf O O O Hf Hf O O O Hf O Hf O Hf O O O Ba O O O O Ba O O Eu Ba Ba Ba Ba O Eu", "tags": "11101010110010101110000110000110000010011010110111100110111000100001110011112122211211121222111221212222121122212221211121121112211112211221222211111111111111111", "positions_angstrom": [[4.829, 9.697, 11.764], [2.128, 2.283, 10.735], [7.926, 9.89, 19.751], [9.895, 1.526, 6.411], [9.328, 2.756, 12.099], [2.95, 8.216, 5.689], [4.005, 9.269, 13.058], [3.954, 6.67, 9.114], [2.89, 4.333, 13.897], [9.967, 1.225, 12.148], [7.539, 0.433, 5.643], [5.524, 9.154, 5.614], [1.398, 7.305, 12.173], [8.316, 4.594, 8.055], [7.794, 9.576, 11.677], [4.426, 3.384, 8.937], [7.738, 1.769, 15.597], [7.2, 4.641, 9.237], [3.804, 2.067, 12.944], [0.412, 2.685, 6.954], [1.203, 8.597, 7.6], [1.874, 0.763, 8.579], [1.94, 2.366, 6.538], [7.19, 6.109, 9.956], [7.43, 6.496, 11.548], [10.326, 4.081, 6.389], [7.068, 9.426, 6.084], [8.041, 10.284, 8.684], [0.317, 2.795, 8.583], [5.055, 8.641, 10.523], [3.601, 2.972, 14.3], [9.375, 7.399, 7.635], [2.1, 6.208, 7.183], [9.219, 7.242, 6.017], [4.06, 9.236, 6.344], [2.875, 1.327, 7.389], [8.541, 5.308, 12.016], [3.12, 4.274, 8.609], [8.546, 5.795, 5.692], [8.002, 3.715, 11.942], [6.358, 9.93, 12.387], [1.636, 7.568, 6.411], [10.471, 0.981, 10.59], [5.764, 4.244, 8.584], [7.496, 3.547, 10.409], [3.631, 1.971, 11.332], [8.265, 1.59, 6.52], [3.991, 8.266, 9.355], [1.379, 7.531, 10.605], [4.539, 3.039, 10.522], [7.616, 10.145, 10.189], [0.289, 7.352, 5.484], [3.415, 0.221, 6.345], [8.127, 7.993, 11.684], [2.55, 8.56, 10.072], [9.588, 9.929, 8.348], [6.173, 6.406, 12.481], [4.181, 0.488, 11.006], [8.896, 10.491, 12.428], [7.849, 1.303, 8.098], [10.303, 8.498, 8.398], [2.657, 5.803, 8.658], [1.577, 6.059, 9.847], [7.112, 9.356, 7.716], [8.732, 4.411, 6.511], [4.313, 8.902, 7.895], [8.168, 8.371, 5.483], [1.04, 1.717, 9.623], [2.902, 3.357, 19.139], [0.002, 8.109, 9.953], [4.19, 2.051, 8.034], [7.878, 3.098, 6.018], [2.341, 1.714, 20.349], [9.159, 4.265, 14.846], [0.746, 5.897, 20.855], [0.735, 8.454, 20.457], [0.763, 4.283, 24.516], [6.016, 6.327, 18.882], [4.265, 4.283, 24.516], [0.764, 9.532, 24.517], [9.516, 1.874, 22.507], [5.059, 3.111, 15.131], [4.974, 1.182, 18.057], [7.765, 9.531, 24.516], [7.503, 4.695, 19.013], [2.409, 6.502, 16.998], [6.066, 7.555, 20.451], [4.266, 9.531, 24.516], [2.422, 7.477, 20.414], [6.015, 9.849, 22.697], [6.013, 1.876, 22.507], [9.516, 9.848, 22.696], [0.784, 3.159, 20.802], [4.235, 8.47, 20.06], [0.855, 4.43, 19.2], [2.514, 8.381, 24.087], [4.261, 7.091, 24.454], [2.446, 5.914, 19.146], [9.516, 3.132, 24.089], [9.813, 7.899, 18.426], [4.265, 5.716, 22.986], [7.767, 4.282, 24.517], [7.767, 7.09, 24.457], [4.266, 1.842, 24.464], [9.624, 7.06, 20.275], [2.514, 4.601, 22.698], [3.979, 5.218, 17.144], [2.346, 0.367, 18.749], [9.516, 4.596, 22.694], [6.015, 3.131, 24.09], [9.516, 8.381, 24.088], [4.381, 9.253, 16.632], [0.765, 7.09, 24.461], [4.266, 0.469, 22.991], [2.509, 7.127, 22.503], [4.364, 6.074, 20.914], [0.766, 1.841, 24.462], [9.477, 5.339, 19.015], [0.591, 9.508, 18.41], [4.134, 9.847, 18.411], [2.517, 1.879, 22.508], [1.858, 7.067, 15.254], [9.688, 1.91, 20.265], [2.515, 3.133, 24.091], [0.714, 0.604, 20.842], [4.138, 0.862, 20.824], [4.331, 5.119, 19.151], [6.016, 4.599, 22.698], [6.016, 7.124, 22.505], [7.327, 3.553, 15.143], [8.033, 8.458, 20.506], [5.623, 3.646, 19.133], [7.694, 5.989, 20.793], [7.766, 0.466, 22.989], [0.764, 5.718, 22.987], [7.824, 0.589, 20.873], [2.784, 2.103, 15.444], [7.765, 1.84, 24.459], [0.766, 0.469, 22.99], [2.288, 8.236, 18.242], [7.767, 5.716, 22.987], [9.518, 7.124, 22.505], [6.015, 8.382, 24.087], [2.516, 9.853, 22.699], [0.46, 9.972, 16.568], [7.43, 4.566, 17.026], [10.382, 1.983, 15.978], [6.978, 3.397, 13.114], [1.038, 5.078, 17.188], [9.211, 0.028, 18.974], [10.486, 2.636, 18.545], [3.925, 6.6, 13.281], [0.521, 1.188, 13.326], [6.399, 9.712, 19.194], [3.96, 2.814, 17.145], [5.748, 0.208, 15.035], [9.407, 6.303, 16.409], [0.518, 4.88, 13.041], [1.684, 9.527, 14.276], [7.979, 2.992, 19.939], [6.006, 1.715, 20.088]]}, "structure_after_r2SCAN": {"cell_angstrom": [10.5, 10.5, 30.0], "elements": "Si O Si O O O O O O Si O O O O Si Si O Si O Si O O O O Si O Si Si O O Si O O Si Si Si O O O Si O Si O O O Si Si Si Si O O O O O O O O O O O Si Si O O Si O O Si O O O O Hf O O O O O O O O O O O Hf Hf Hf O Hf O O O O O Hf Hf O O Hf O Hf O O O Hf O O O O Hf Hf O O Hf O O O O Hf Hf O O Hf Hf O O Hf O O Hf O O O Hf Hf O O O Hf O Hf O Hf O O O Ba O O O O Ba O O Eu Ba Ba Ba Ba O Eu", "tags": "11101010110010101110000110000110000010011010110111100110111000100001110011112122211211121222111221212222121122212221211121121112211112211221222211111111111111111", "positions_angstrom": [[4.806, 9.669, 11.718], [2.116, 2.235, 10.708], [7.397, 9.9, 19.45], [9.895, 1.526, 6.411], [9.25, 2.742, 12.166], [2.95, 8.216, 5.689], [3.943, 9.251, 12.991], [3.954, 6.67, 9.114], [2.799, 4.359, 13.522], [9.913, 1.231, 12.105], [7.539, 0.433, 5.643], [5.524, 9.154, 5.614], [1.414, 7.381, 12.161], [8.316, 4.594, 8.055], [7.754, 9.57, 11.677], [4.426, 3.384, 8.937], [7.4, 1.792, 15.568], [7.197, 4.641, 9.231], [3.766, 1.966, 12.87], [0.412, 2.685, 6.954], [1.203, 8.597, 7.6], [1.874, 0.763, 8.579], [1.94, 2.366, 6.538], [7.13, 6.094, 9.995], [7.362, 6.499, 11.58], [10.326, 4.081, 6.389], [7.068, 9.426, 6.084], [8.041, 10.284, 8.684], [0.317, 2.795, 8.583], [5.078, 8.602, 10.504], [3.398, 3.002, 14.077], [9.375, 7.399, 7.635], [2.1, 6.208, 7.183], [9.219, 7.242, 6.017], [4.06, 9.236, 6.344], [2.875, 1.327, 7.389], [8.442, 5.29, 12.043], [3.12, 4.274, 8.609], [8.546, 5.795, 5.692], [7.932, 3.69, 11.932], [6.316, 9.924, 12.38], [1.636, 7.568, 6.411], [10.394, 1.015, 10.545], [5.764, 4.244, 8.584], [7.537, 3.532, 10.368], [3.622, 1.917, 11.258], [8.265, 1.59, 6.52], [3.997, 8.26, 9.342], [1.395, 7.561, 10.588], [4.535, 3.022, 10.512], [7.601, 10.122, 10.183], [0.289, 7.352, 5.484], [3.415, 0.221, 6.345], [8.092, 7.984, 11.721], [2.557, 8.587, 10.04], [9.588, 9.929, 8.348], [6.14, 6.466, 12.578], [4.198, 0.45, 10.91], [8.861, 10.487, 12.414], [7.849, 1.303, 8.098], [10.303, 8.498, 8.398], [2.657, 5.803, 8.658], [1.574, 6.085, 9.839], [7.112, 9.356, 7.716], [8.732, 4.411, 6.511], [4.313, 8.902, 7.895], [8.168, 8.371, 5.483], [1.018, 1.705, 9.606], [2.382, 3.425, 18.933], [0.002, 8.127, 9.959], [4.19, 2.051, 8.034], [7.878, 3.098, 6.018], [1.768, 1.759, 20.046], [8.825, 4.232, 14.76], [0.212, 5.946, 20.562], [0.183, 8.486, 20.171], [0.206, 4.328, 24.196], [5.484, 6.39, 18.591], [3.708, 4.328, 24.197], [0.207, 9.577, 24.197], [8.959, 1.919, 22.187], [4.777, 3.166, 15.008], [4.463, 1.096, 17.737], [7.208, 9.576, 24.196], [6.984, 4.762, 18.73], [1.82, 6.525, 16.772], [5.532, 7.612, 20.15], [3.709, 9.576, 24.197], [1.864, 7.512, 20.127], [5.458, 9.894, 22.377], [5.456, 1.921, 22.188], [8.959, 9.893, 22.376], [0.203, 3.198, 20.542], [3.684, 8.497, 19.771], [0.321, 4.462, 18.943], [1.957, 8.426, 23.768], [3.704, 7.136, 24.134], [1.907, 5.957, 18.867], [8.959, 3.177, 23.77], [9.299, 7.925, 18.136], [3.708, 5.762, 22.667], [7.21, 4.327, 24.198], [7.21, 7.135, 24.137], [3.709, 1.887, 24.144], [9.09, 7.096, 19.978], [1.957, 4.646, 22.378], [3.435, 5.357, 16.838], [1.809, 0.44, 18.416], [8.959, 4.641, 22.374], [5.458, 3.176, 23.77], [8.959, 8.426, 23.768], [3.802, 9.169, 16.347], [0.208, 7.135, 24.141], [3.709, 0.514, 22.671], [1.952, 7.172, 22.183], [3.821, 6.109, 20.612], [0.209, 1.886, 24.143], [8.953, 5.372, 18.746], [0.037, 9.562, 18.14], [3.53, 9.816, 18.114], [1.96, 1.924, 22.189], [1.154, 6.956, 15.03], [9.135, 1.951, 19.966], [1.958, 3.178, 23.772], [0.158, 0.631, 20.515], [3.55, 0.891, 20.519], [3.811, 5.207, 18.84], [5.459, 4.644, 22.379], [5.459, 7.17, 22.185], [6.993, 3.546, 15.007], [7.513, 8.481, 20.224], [5.089, 3.714, 18.768], [7.14, 6.028, 20.492], [7.209, 0.511, 22.67], [0.207, 5.763, 22.667], [7.293, 0.61, 20.563], [2.425, 2.217, 15.146], [7.208, 1.885, 24.139], [0.209, 0.514, 22.67], [1.739, 8.288, 17.988], [7.21, 5.761, 22.668], [8.961, 7.169, 22.185], [5.458, 8.427, 23.767], [1.959, 9.898, 22.38], [-0.037, 9.951, 16.293], [6.941, 4.705, 16.756], [10.071, 2.016, 15.685], [6.779, 3.35, 12.98], [0.522, 5.046, 16.953], [8.659, 0.043, 18.65], [10.035, 2.627, 18.284], [3.911, 6.634, 13.446], [0.513, 1.148, 13.233], [5.861, 9.659, 18.915], [3.474, 2.845, 16.94], [5.432, 0.23, 14.982], [8.903, 6.398, 16.082], [0.401, 5.137, 13.136], [1.503, 9.449, 14.126], [7.464, 3.042, 19.6], [5.462, 1.752, 19.767]]}, "run_times": ["melt and quench of 2 cells with the learned potential PET-MAD, 64 runs (161 atoms): 1,944 to 5,264 s each on 4 vCPUs (AMD EPYC, Intel Xeon).", "r²SCAN relaxation in VASP, 128 runs (161 atoms): 1,142 to 6,429 s each on 16 vCPUs (AMD EPYC, Intel Xeon).", "HSE06 single point in VASP, 4 runs (161 atoms): 1,401 to 2,580 s each on 16 vCPUs (AMD EPYC)."]}